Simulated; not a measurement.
{"formula": "Ca3SbO6", "space_group": "C2/m", "property": "Bader charges", "method": {"name": "r²SCAN, with Bader's analysis of the density", "program": "our DFT code", "known_error": "In our tests on over 100 crystals, our DFT code's and VASP's mean charges of an element differed by 0.01 e in the median, and by about 0.3 e at most, in perchlorates, where our DFT code's match a calculation with all the electrons."}, "notes": ["Sites are numbered by element in the order of the structure's list, and are given only where an element's atoms differ by 0.05 e or more.", "A Bader charge is not an oxidation state: in a salt it's usually smaller, and in an alloy it also counts how the atoms share the space.", "Our own script averages the atoms' charges, and gives any maximum of the density on a bond between two like atoms of a non-metal or metalloid to those atoms.", "Electrons between the atoms, as in an electride, count as an atom's unless the density has a maximum there.", "The values leave out spin–orbit coupling.", "The remaining notes are on the crystal's structure and ground state.", "r²SCAN can give a metal moments that are too large, or that the real one lacks, and can choose the wrong order."], "caution": "The crystal's structure or ground state is in some doubt; see the notes after the results.", "values": {"mean_charges_e": {"Ca": 1.6, "Sb": 3.06, "O": -1.31}, "charges_of_unlike_sites_e": {"O1": -1.21, "O2": -1.36}, "mean_basin_volumes_Å3": {"Ca": 12.2, "Sb": 8.8, "O": 15.2}}, "structure": {"cell": {"a": 9.94, "b": 5.798, "c": 5.677, "beta": 123.47}, "sites": [["Ca", "2a", 0, 0, 0], ["Ca", "4i", 0.2466, 0, 0.7049], ["Sb", "2d", 0, 0.5, 0.5], ["O", "4i", 0.2771, 0, 0.1406], ["O", "8j", 0.0739, 0.2636, 0.3474]], "relaxed_in": "r²SCAN", "starting_structure": "a calculated one from the Alexandria database"}, "ground_state": {"method": "r²SCAN", "program": "our DFT code", "energy_above_hull_meV_per_atom": 81, "magnetic_order": "ferromagnetic"}, "notes_on_the_results": {"notes": ["The remaining notes are on the crystal's structure and ground state.", "Another structure of this formula, one from Alexandria in space group R-3, lies 26 meV per atom below the crystal.", "The crystal's carriers and moments are those of holes in its anions' p bands. A functional without exact exchange spreads such holes too far, and so can a hybrid on the same symmetric structure. A real crystal would probably trap them, on single anions or in bonds between two, and not be a magnetic metal."]}, "run_times": {"this_property": ["Our DFT code, r²SCAN single point with Bader charges (10 atoms, 750 k-points, spin-polarised): 26 s on 16 vCPUs (AMD EPYC)."]}}